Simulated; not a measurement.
{"formula": "C13H14ClNO2S2", "space_group": "P2_1", "property": "orbital make-up of the electronic states", "method": {"name": "r²SCAN+rVV10, with Löwdin's projections of the states", "program": "our DFT code", "known_error": "In our tests on 61 crystals, our DFT code and VASP agreed within 0.05 eV on a centre and 1 point on a share nine times in ten, but another choice of orbitals often changes a share by 10 to 60% of itself, and typically moves a centre by 0.1 eV, or by 0.3 for an early metal's d and 0.7 for a metal's p."}, "notes": ["Our DFT code projects the states on free atoms' orbitals, made orthogonal by Löwdin's method, and our own script averages over energy, so counts and shares are approximate.", "A shell's centre is the mean energy of the middle 80% of its filled states, over all its element's atoms, and its marks are the means around their 10% and 90% points. Its count includes its share of the bonds, so a formally empty shell has one too.", "Energies are from the valence-band top, and states are counted down to −12 eV. A shell may have gaps between its marks, so its centre is a mean and needn't be a level. Weight in a distant band can pull a mark far out, and the centre too.", "The shares of the highest filled and the lowest empty state are means over any states that are degenerate with them. Those within 0.3 eV can differ, since a flatter band nearby can outweigh that state.", "The rest of the states lies in shells that aren't named, such as most elements' outer s, or in no orbital, as between the atoms.", "The remaining notes are on the crystal's structure and ground state.", "In a crystal of molecules, the gap in r²SCAN+rVV10 was typically 35 to 45% narrower than by G₀W₀ in our tests."], "caution": "Some of these results are doubtful; see the notes after them.", "values": {"filled_shells": {"C 2p": {"electrons_per_atom": 2.7, "centre_eV": -4.94, "lower_mark_eV": -9.1, "upper_mark_eV": -1.4}, "H 1s": {"electrons_per_atom": 0.7, "centre_eV": -5.41, "lower_mark_eV": -9.8, "upper_mark_eV": -2.5}, "O 2p": {"electrons_per_atom": 4.7, "centre_eV": -3.76, "lower_mark_eV": -7.9, "upper_mark_eV": -1.0}, "N 2p": {"electrons_per_atom": 3.1, "centre_eV": -5.75, "lower_mark_eV": -10.9, "upper_mark_eV": -1.1}, "S 3p": {"electrons_per_atom": 4.1, "centre_eV": -2.14, "lower_mark_eV": -6.0, "upper_mark_eV": -0.1}, "Cl 3p": {"electrons_per_atom": 5.1, "centre_eV": -3.07, "lower_mark_eV": -6.4, "upper_mark_eV": -1.3}}, "shares_within_0.3_eV_of_the_valence_band_top_percent": {"S 3p": 71, "C 2p": 18, "Cl 3p": 4, "N 2p": 2, "O 2p": 2, "H 1s": 2, "the rest": 2}, "shares_within_0.3_eV_of_the_conduction_band_bottom_percent": {"C 2p": 52, "S 3p": 27, "O 2p": 11, "N 2p": 1, "H 1s": 1, "the rest": 6}, "shares_of_the_highest_filled_state_percent": {"S 3p": 83, "C 2p": 8, "N 2p": 4, "H 1s": 1, "O 2p": 1, "Cl 3p": 1, "the rest": 2}, "shares_of_the_lowest_empty_state_percent": {"C 2p": 53, "S 3p": 27, "O 2p": 12, "N 2p": 1, "H 1s": 1, "the rest": 7}}, "structure": {"cell": {"a": 7.598, "b": 8.194, "c": 11.443, "beta": 91.9}, "sites": [["C", "2a", 0.0197, 0, 0.254], ["C", "2a", 0.0335, 0.3773, 0.942], ["C", "2a", 0.0341, 0.3314, 0.5757], ["C", "2a", 0.0912, 0.5867, 0.3224], ["C", "2a", 0.1202, 0.7305, 0.3857], ["C", "2a", 0.1255, 0.4159, 0.6829], ["C", "2a", 0.2313, 0.4947, 0.2838], ["C", "2a", 0.2575, 0.966, 0.115], ["C", "2a", 0.2672, 0.5365, 0.6487], ["C", "2a", 0.2924, 0.7817, 0.4096], ["C", "2a", 0.298, 0.8295, 0.0305], ["C", "2a", 0.4015, 0.5489, 0.3097], ["C", "2a", 0.4347, 0.691, 0.3725], ["H", "2a", 0.0135, 0.9257, 0.4857], ["H", "2a", 0.0427, 0.0456, 0.6961], ["H", "2a", 0.1273, 0.2002, 0.4473], ["H", "2a", 0.1822, 0.3184, 0.7369], ["H", "2a", 0.2098, 0.3823, 0.2357], ["H", "2a", 0.2085, 0.6505, 0.6177], ["H", "2a", 0.2686, 0.0862, 0.0742], ["H", "2a", 0.3161, 0.8926, 0.4597], ["H", "2a", 0.355, 0.5635, 0.7236], ["H", "2a", 0.3287, 0.7145, 0.0749], ["H", "2a", 0.3412, 0.9614, 0.1941], ["H", "2a", 0.3442, 0.4866, 0.5784], ["H", "2a", 0.4022, 0.8615, 0.9718], ["H", "2a", 0.4311, 0.2263, 0.6051], ["O", "2a", 0.1076, 0.1089, 0.2995], ["O", "2a", 0.1659, 0.2347, 0.5254], ["N", "2a", 0.0733, 0.9384, 0.147], ["S", "2a", 0.0936, 0.8058, 0.9457], ["S", "2a", 0.2509, 0.3788, 0.9532], ["Cl", "2a", 0.4204, 0.9338, 0.7359]], "relaxed_in": "r²SCAN+rVV10", "starting_structure": "a measured one from the Crystallography Open Database"}, "ground_state": {"method": "r²SCAN+rVV10", "program": "our DFT code", "energy_above_hull_meV_per_atom": 218, "magnetic_order": "none"}, "notes_on_the_results": {"notes": ["What a shell has below the lowest energy that is counted, as in the 2s bands of N, O and F, is left out, so its count can be short. That limit may run through a band here, so the marks and centres of N 2p may depend on it."]}, "run_times": {"this_property": ["Our DFT code, r²SCAN+rVV10 single point with density of states (66 atoms, 36 k-points, 280-point k-mesh for the density of states): 3.6 min on 16 vCPUs (Intel Xeon)."]}}